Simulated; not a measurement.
{"material": "amorphous Si₅₀P₂₂B₁₇Zr₁₁ oxide", "family": "silicate glasses and oxynitrides", "design": {"base": "Si", "second": "Zr", "second_percent": 11, "third": "B", "third_percent": 17, "fourth": "P", "fourth_percent": 22, "nitrogen": 0}, "nominal_atomic_percent": {"B": 5.62, "O": 66.94, "P": 7.27, "Si": 16.53, "Zr": 3.64}, "method": "One cell of this glass, which learned potentials quenched from the melt and DFT then relaxed. One cell's values scatter about the glass's. Springs kept the hot anions from pairing. So fast a quench leaves more disorder than a real glass has, and the composition may really crystallise or unmix. VASP then calculated the cells in r²SCAN+rVV10 at one k-point, without spin. A cell counts as relaxed if no force is over 0.15 eV/Å. A learned potential proposes how the ions follow a strain or a field, and directions in which it slides are pinned. That can leave one cell's modulus a fifth too high. The moduli are Voigt's averages, an upper bound. Neighbours are counted within 1.32 times the cation's usual distance to its three nearest anions, and their means are over the cations. The mean bond length averages each kind of bond's median. The formation energy is from the elements' crystals and molecules, whose runs had their own cutoff and k-meshes, with no correction. The electrons' responses are plain r²SCAN's. The spectrum is of independent electrons on a finer mesh, with the empty bands raised by HSE06's shift. Tauc's line is fitted where α is 30,000 to 200,000 per cm, and no gap is given where it ends well below the cells' lowest transitions. The index is at 633 nm, from ε∞ in a finite field, with that spectrum's dispersion.", "check_against_measurements": {"summary": "Against measurements on dense films and bulk glasses of oxides and oxynitrides, this method's mean error, and its root-mean-square error in a change, were: density 1% low and 5% (45 cases); Young's modulus 18% low and 21% (29 cases); index 1% high and 3% (34 cases); dielectric constant κ 3% low and 37% (76 cases); Tauc gap 13% low and 23% (31 cases, and 1 with no value). Over amorphous materials of all sorts, they were 1% high and 2% for 50 bond lengths, and 1% high and 13% for 53 coordination numbers. No formation energy or thermal conductivity was compared.", "properties": {"density": {"bar": "met", "least_change_taken_as_resolved": "12%"}, "Young's modulus": {"bar": "missed, with an error in a change of 21% (23% among films), against a bar of 11% and 64% for predicting no change", "least_change_taken_as_resolved": "26%"}, "refractive index": {"bar": "missed, with an error in a change of 4.1% among films, against a bar of 3.5% and 19% for predicting no change", "least_change_taken_as_resolved": "7%"}, "dielectric constant κ": {"bar": "missed, with an error in a change of 37% (45% among films), against a bar of 15% and 90% for predicting no change", "least_change_taken_as_resolved": "57%"}, "Tauc gap": {"bar": "missed, with an error in a change of 23%, against a bar of 9% and 39% for predicting no change", "least_change_taken_as_resolved": "26%"}, "mean bond length": {"bar": "missed, with an error in a change of 2.7% among films, against a bar of 2% and 22% for predicting no change", "least_change_taken_as_resolved": "4%"}, "mean coordination number": {"bar": "missed, with an error in a change of 13% (15% among films), against a bar of 10% and 69% for predicting no change", "least_change_taken_as_resolved": "17%"}}}, "atoms_in_the_cell": {"B": 5, "O": 65, "P": 7, "Si": 16, "Zr": 4}, "density_g_per_cm3": 2.5, "youngs_modulus_gpa": 52.806, "mean_coordination": 4.094, "mean_bond_length_angstrom": 1.664, "formation_energy_ev_per_atom": -2.842, "bulk_modulus_gpa": 30.962, "shear_modulus_gpa": 21.718, "failures": [], "structure_from_the_learned_potential": {"cubic_cell_side_angstrom": 11.196, "positions_angstrom": {"B": [[5.905, 0.077, 6.847], [9.297, 3.56, 0.258], [5.147, 6.022, 11.066], [7.225, 9.489, 2.383], [0.051, 7.477, 4.332]], "O": [[3.853, 0.645, 10.074], [10.485, 7.0, 3.27], [5.552, 4.733, 5.409], [11.114, 5.475, 1.36], [10.33, 2.718, 11.097], [9.471, 0.808, 6.126], [3.787, 2.039, 1.217], [9.698, 4.19, 8.202], [8.025, 7.365, 5.067], [10.578, 8.036, 5.384], [3.535, 8.311, 3.087], [8.312, 9.081, 1.774], [4.095, 10.163, 0.887], [9.117, 8.806, 9.902], [8.373, 6.518, 8.941], [4.219, 10.233, 4.83], [8.648, 9.872, 5.289], [0.381, 1.551, 1.905], [3.436, 5.576, 6.572], [4.872, 1.178, 3.366], [6.214, 10.861, 10.641], [9.64, 4.685, 5.717], [11.174, 2.672, 6.437], [6.354, 6.399, 3.192], [4.495, 9.27, 9.593], [6.314, 1.637, 0.969], [7.392, 0.744, 4.577], [1.62, 1.832, 10.807], [4.743, 7.057, 8.237], [2.043, 7.062, 8.24], [1.763, 4.769, 9.438], [2.031, 4.327, 0.782], [2.113, 6.383, 2.08], [0.304, 0.788, 4.438], [1.192, 4.272, 3.213], [10.685, 10.344, 2.427], [3.813, 5.89, 10.708], [7.577, 3.182, 5.55], [5.552, 7.911, 5.446], [10.943, 0.055, 11.0], [3.617, 3.431, 5.108], [10.874, 6.285, 9.277], [1.393, 7.363, 4.395], [8.461, 3.468, 1.289], [8.41, 0.26, 0.429], [10.688, 7.89, 0.922], [5.377, 1.248, 6.455], [8.783, 6.335, 1.566], [5.784, 7.178, 10.658], [6.53, 10.635, 1.925], [0.652, 5.156, 7.097], [5.822, 3.398, 2.825], [3.697, 3.28, 10.201], [6.576, 8.976, 3.446], [2.045, 10.915, 2.876], [6.911, 8.486, 8.727], [7.33, 11.184, 6.982], [8.337, 4.698, 3.686], [3.308, 8.355, 6.469], [9.676, 2.675, 4.285], [5.278, 10.085, 7.084], [3.589, 5.837, 4.156], [9.084, 4.678, 10.634], [9.009, 8.376, 7.416], [5.815, 5.096, 0.546]], "P": [[10.207, 6.732, 1.757], [8.401, 8.079, 8.822], [8.162, 0.106, 5.675], [8.726, 3.813, 4.794], [4.046, 4.884, 5.301], [6.947, 0.266, 0.671], [1.334, 5.025, 1.977]], "Si": [[2.699, 7.04, 3.469], [0.171, 1.533, 0.291], [10.636, 4.129, 6.886], [4.604, 9.16, 5.911], [0.54, 0.277, 2.891], [9.523, 5.377, 9.296], [1.037, 5.851, 8.517], [3.394, 7.027, 7.358], [2.867, 4.601, 10.578], [5.45, 8.007, 9.322], [10.548, 1.72, 5.285], [4.573, 10.504, 10.622], [3.216, 1.891, 10.885], [9.047, 8.362, 5.772], [5.155, 2.12, 2.075], [6.604, 7.551, 4.249]], "Zr": [[3.864, 10.326, 2.9], [9.855, 9.815, 0.662], [7.195, 4.951, 1.991], [5.634, 2.54, 4.943]]}}, "structure_relaxed_by_dft": {"cubic_cell_side_angstrom": 11.218, "positions_angstrom": {"B": [[5.916, 0.073, 6.847], [9.324, 3.565, 0.269], [5.15, 6.034, 11.089], [7.243, 9.506, 2.398], [0.049, 7.48, 4.344]], "O": [[3.873, 0.653, 10.099], [10.505, 7.025, 3.272], [5.566, 4.756, 5.417], [11.132, 5.487, 1.383], [10.357, 2.721, 11.132], [9.465, 0.83, 6.125], [3.807, 2.055, 1.21], [9.72, 4.211, 8.226], [8.038, 7.387, 5.097], [10.599, 8.029, 5.404], [3.536, 8.326, 3.095], [8.319, 9.088, 1.766], [4.11, 10.196, 0.889], [9.122, 8.832, 9.922], [8.399, 6.54, 8.979], [4.264, 10.257, 4.825], [8.703, 9.893, 5.309], [0.374, 1.543, 1.916], [3.447, 5.601, 6.571], [4.881, 1.19, 3.369], [6.234, 10.881, 10.686], [9.633, 4.682, 5.737], [11.185, 2.684, 6.446], [6.373, 6.411, 3.208], [4.518, 9.301, 9.612], [6.332, 1.631, 0.985], [7.407, 0.712, 4.567], [1.626, 1.82, 10.851], [4.748, 7.084, 8.245], [2.047, 7.078, 8.241], [1.771, 4.783, 9.432], [2.008, 4.348, 0.761], [2.118, 6.384, 2.082], [0.283, 0.782, 4.445], [1.216, 4.265, 3.2], [10.706, 10.346, 2.435], [3.815, 5.894, 10.731], [7.578, 3.186, 5.521], [5.556, 7.922, 5.454], [10.959, 0.048, 11.029], [3.626, 3.455, 5.117], [10.903, 6.306, 9.294], [1.394, 7.356, 4.402], [8.465, 3.472, 1.287], [8.428, 0.263, 0.456], [10.703, 7.892, 0.922], [5.403, 1.257, 6.463], [8.804, 6.34, 1.575], [5.778, 7.198, 10.677], [6.546, 10.656, 1.945], [0.632, 5.185, 7.099], [5.842, 3.408, 2.83], [3.687, 3.288, 10.214], [6.604, 8.991, 3.466], [2.049, 10.935, 2.888], [6.926, 8.492, 8.745], [7.344, 11.183, 6.97], [8.375, 4.713, 3.686], [3.314, 8.379, 6.467], [9.696, 2.687, 4.288], [5.281, 10.106, 7.095], [3.6, 5.85, 4.162], [9.131, 4.696, 10.67], [9.023, 8.382, 7.441], [5.83, 5.114, 0.551]], "P": [[10.224, 6.743, 1.768], [8.415, 8.097, 8.844], [8.178, 0.095, 5.672], [8.739, 3.82, 4.791], [4.062, 4.906, 5.308], [6.966, 0.264, 0.692], [1.335, 5.033, 1.973]], "Si": [[2.7, 7.047, 3.473], [0.167, 1.528, 0.301], [10.646, 4.142, 6.901], [4.616, 9.18, 5.916], [0.535, 0.266, 2.902], [9.55, 5.396, 9.328], [1.037, 5.871, 8.52], [3.399, 7.051, 7.362], [2.858, 4.614, 10.588], [5.459, 8.025, 9.335], [10.562, 1.726, 5.293], [4.591, 10.532, 10.642], [3.221, 1.898, 10.905], [9.074, 8.378, 5.796], [5.169, 2.13, 2.077], [6.623, 7.563, 4.27]], "Zr": [[3.872, 10.337, 2.903], [9.874, 9.826, 0.665], [7.21, 4.966, 2.004], [5.629, 2.545, 4.948]]}}, "run_times": ["melt and quench on the learned potential PET-MAD-S 1.6 (with VASP's single points, to correct its pressure), 6 runs (97 to 103 atoms): 8,226 to 16,694 s each on 4 vCPUs (AMD EPYC).", "r²SCAN+rVV10 relaxation in VASP, 6 runs (97 to 103 atoms): 270 to 1,710 s each on 16 vCPUs (AMD EPYC, Intel Xeon).", "r²SCAN response to a field in VASP, 4 runs (97 to 103 atoms): 805 to 2,243 s each on 16 vCPUs (AMD EPYC, Intel Xeon).", "r²SCAN response to a field in VASP (again, by damped steps, as the Born charges had missed their sum rule), 2 runs (97 atoms): 1,153 to 2,685 s each on 16 vCPUs (AMD EPYC, Intel Xeon).", "r²SCAN+rVV10 force constants in VASP, 4 runs (97 to 103 atoms): 440 to 1,108 s each on 16 vCPUs (AMD EPYC, Intel Xeon).", "r²SCAN+rVV10 elastic constants in VASP, 6 runs (97 to 103 atoms): 906 to 2,254 s each on 16 vCPUs (AMD EPYC).", "HSE06 levels in VASP, 4 runs (97 to 103 atoms): 142 to 266 s each on 16 vCPUs (Intel Xeon).", "r²SCAN optical spectrum in VASP, 4 runs (97 to 103 atoms): 474 to 1,687 s each on 16 vCPUs (AMD EPYC, Intel Xeon)."]}